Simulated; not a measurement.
{"formula": "Ti3PdAu", "space_group": "I4mm", "property": "magnetic moments under pressure", "method": {"name": "r²SCAN, from cells of slightly less and more volume with the shape and atoms relaxed, at 0 K", "program": "dft", "known_error": "In our tests of r²SCAN on three strongly magnetic metals, the net moment's fall with pressure was within 12% of the measured one in two of them, but three times too small in YFe₂, and in 29 crystals whose d ln m/d ln V was 1 or more, another meta-GGA found no magnetic order in half, and typically differed by a factor of two in the rest."}, "notes": ["The values leave out spin–orbit coupling.", "The remaining notes are on the crystal's structure and ground state.", "r²SCAN can give a metal moments that are too large, or that the real one lacks, and can choose the wrong order."], "structure": {"cell": {"a": 3.309, "c": 15.207}, "sites": [["Ti", "2a", 0, 0, 0], ["Ti", "2a", 0, 0, 0.2153], ["Ti", "2a", 0, 0, 0.6045], ["Pd", "2a", 0, 0, 0.7972], ["Au", "2a", 0, 0, 0.4084]], "relaxed_in": "r²SCAN", "starting_structure": "a calculated one from the Open Quantum Materials Database"}, "values": {"log_moment_slope_with_log_volume": 1.13, "hydrostatic_bulk_modulus_GPa": 139}, "ground_state": {"method": "r²SCAN", "program": "dft", "energy_above_hull_meV_per_atom": 72, "magnetic_order": "antiferromagnetic"}, "notes_on_the_results": {"notes": ["With 2% less and more volume (steps of 0.02 in ln V), and the shape and atoms relaxed, in the same magnetic order, the pressure changes by +2.91 and −2.66 GPa, which is a bulk modulus of 139 GPa. Each 1% of volume changes a by 0.35% and c by 0.30%.", "The integral of the spin density's size, which is 0.46 μB per atom, changes by −2.25% when squeezed and by +2.27% when stretched, so d ln m/d ln V is 1.13."]}, "run_times": {"this_property": ["r²SCAN relaxation in a fixed cell, 7 runs (20 atoms, 288 k-points, spin-polarised): from 2.0 min to 11 min (both of those: 2 steps) on 16 vCPUs (Intel Xeon), summing to 32 min."]}}